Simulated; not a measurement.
{"formula": "Na2Ba6Cr2Ru2O17", "space_group": "P6_3/mmc", "property": "relaxed structure and formation energy", "method": {"name": "r²SCAN", "program": "dft", "known_error": "On oxides and halides in our tests, it missed measured formation enthalpies by 0.07 eV per atom and volumes by 1% on average. Its competing phases and elements may have used any of our builds. Put on one zero, their energies agreed within 0.13 meV per atom in nine of ten, but about one magnetic run in fifty ended in another state."}, "notes": ["The hull is built from a list of measured and predicted phases of these elements, in the same method. Most of those were relaxed by a learned potential and then loosely by DFT, which in a few left the potential's cell as it was.", "In our tests the cohesive energies of 22 transition metals missed by 0.4 eV per atom on average, and a compound carries its elements' errors in proportion.", "A label such as Ba1 counts that element's sites, in the structure's order.", "Our list of phases has no other structure of this formula, so none was compared.", "Its gap is called direct or indirect in the zone of the magnetic cell, which is twice as large as the crystal's primitive cell and folds its bands.", "The calculation leaves out spin–orbit coupling, which is strong on Ru, and can change or remove the moments, and with them the order and any gap.", "r²SCAN can choose the wrong magnetic order, or give one to a crystal that really has none."], "caution": "Some of these results are doubtful; see the notes after them.", "structure": {"cell": {"a": 5.836, "c": 29.645}, "sites": [["Na", "4e", 0, 0, 0.1244], ["Ba", "2a", 0, 0, 0], ["Ba", "2b", 0, 0, 0.25], ["Ba", "4f", "1/3", "2/3", 0.0928], ["Ba", "4f", "1/3", "2/3", 0.6789], ["Cr", "4f", "1/3", "2/3", 0.5523], ["Ru", "4f", "1/3", "2/3", 0.2046], ["O", "4f", "1/3", "2/3", 0.0042], ["O", "6h", 0.4875, -0.025, 0.25], ["O", "12k", 0.1774, 0.3548, 0.1702], ["O", "12k", 0.1764, 0.3528, 0.5732]], "relaxed_in": "r²SCAN", "before_relaxation": {"source": "a measured one from the Crystallography Open Database", "space_group": "P6_3/mmc", "cell": {"a": 5.841, "c": 29.552}, "sites": [["Na", "4e", 0, 0, 0.1229], ["Ba", "2a", 0, 0, 0], ["Ba", "2b", 0, 0, 0.25], ["Ba", "4f", "1/3", "2/3", 0.0925], ["Ba", "4f", "1/3", "2/3", 0.6791], ["Cr", "4f", "1/3", "2/3", 0.5523], ["Ru", "4f", "1/3", "2/3", 0.204], ["O", "4f", "1/3", "2/3", 0.0051], ["O", "6h", 0.5005, 0.001, 0.25], ["O", "12k", 0.16, 0.32, 0.1701], ["O", "12k", 0.18, 0.36, 0.5772]]}}, "values": {"formation_energy_eV_per_atom": -2.418, "energy_above_hull_meV_per_atom": 0, "cohesive_energy_eV_per_atom": 5.25, "band_gap_eV": 0.37, "gap_is_direct": true, "least_direct_gap_eV": 0.37, "density_g_per_cm3": 5.5, "volume_Å3_per_atom": 15.07, "magnetic_order": "antiferromagnetic", "kind_of_order_is_decided_in_this_method": true, "net_moment_μB_per_formula_unit": 0.0, "dimensions_of_bonding": 3, "is_polar": false, "nearest_neighbours_Å": {"Cr–O": 1.67, "Ru–O": 1.88, "Na–O": 2.25, "Ba–O": 2.63}, "neighbours": {"Na": "6 O (3 at 2.25 and 3 at 2.34 Å) [NaO₆ octahedron, angles 83 to 95°]", "Ba1": "12 O (6 at 2.81 and 6 at 3.37 Å)", "Ba2": "12 O (6 at 2.92 and 6 at 2.97 Å) [BaO₁₂ anticuboctahedron]", "Ba3": "10 O (1 at 2.63, 3 at 2.78 and 6 at 2.98 Å)", "Ba4": "12 O (3 at 2.78, 6 at 2.93 and 3 at 3.51 Å) and 3 Ru at 3.45 Å [BaO₁₂ cuboctahedron]", "Cr": "4 O (1 at 1.67 and 3 at 1.70 Å) [CrO₄ tetrahedron]", "Ru": "6 O (3 at 1.88 and 3 at 2.06 Å) [RuO₆ octahedron, angles 82 to 93°]", "O1": "1 Cr at 1.67 Å and 4 Ba (1 at 2.63 and 3 at 3.37 Å)", "O2": "2 Ru at 2.06 Å (82° apart) and 4 Ba (2 at 2.78 and 2 at 2.92 Å)", "O3": "1 Ru at 1.88 Å, 1 Na at 2.25 Å and 4 Ba (1 at 2.78, 2 at 2.93 and 1 at 2.97 Å)", "O4": "1 Cr at 1.70 Å, 1 Na at 2.34 Å and 4 Ba (1 at 2.81, 2 at 2.98 and 1 at 3.51 Å)"}, "shortest_distances_of_other_pairs_Å": {"Ru–Ru": 2.69, "Ba–Ru": 3.31, "Na–Ba": 3.5, "Ba–Cr": 3.58, "Ba–Ba": 3.97, "Na–Cr": 3.99}, "lowest_mixture_of_other_formulas": [{"formula": "Ba3Cr2O8", "space_group": "C2", "share_of_atoms": 0.448, "formation_energy_eV_per_atom": -2.729, "structure_is_from": "the Materials Project"}, {"formula": "NaBa4Ru3O12", "space_group": "P6_3mc", "share_of_atoms": 0.259, "formation_energy_eV_per_atom": -2.14, "structure_is_from": "the Materials Project"}, {"formula": "NaBa3RuO6", "space_group": "R-3c", "share_of_atoms": 0.19, "formation_energy_eV_per_atom": -2.359, "structure_is_from": "the Materials Project"}, {"formula": "Na3RuO4", "space_group": "C2/m", "share_of_atoms": 0.103, "formation_energy_eV_per_atom": -1.598, "structure_is_from": "the Materials Project"}], "energy_above_that_mixture_meV_per_atom": -28}, "measured": ["Measured at an unlisted temperature: a = 5.841 Å and c = 29.552 Å (Quarez et al., Journal of Solid State Chemistry 176, 137, 2003; COD 1533022). The relaxed volume is 0.1% larger. In the measured cell, the relaxed fractional coordinates put every atom within 0.18 Å of its measured place. One Ru atom's 6 nearest O in the measured crystal lie at a mean of 2.09 Å, and in the relaxed one the same atoms lie at a mean of 1.97 Å. One Na atom's 6 nearest O in the measured crystal lie at a mean of 2.20 Å, and in the relaxed one the same atoms lie at a mean of 2.30 Å. Either the calculation or the measurement may be at fault, since published coordinates are often much less sure than the cell.", "Measured: volume 15.05 Å³/atom (diffraction)."], "notes_on_the_results": {"notes": ["DFT reaches this structure both by itself and after a learned potential has taken the relaxation's first steps. No distortion of lower symmetry was looked for, except any that an order of spins or orbitals brings, so the crystal may be unstable against one.", "Through its 6 O, Na shares faces with 8 Ba, and corners with 3 Cr and 3 Ru. Through its 10 to 12 O, each Ba shares faces with 2 to 3 Na, 6 to 7 Ba, 0 to 1 Cr and 0 to 6 Ru, edges with 0 to 6 Ba and 0 to 6 Cr, and corners with 6 to 12 Ba, 0 to 1 Cr and 0 to 3 Ru. Through its 4 O, Cr shares a face with 1 Ba, edges with 6 Ba, and corners with 3 Na and 1 Ba. Through its 6 O, Ru shares faces with 7 Ba and 1 Ru, and corners with 3 Na and 3 Ba.", "The formation energy is relative to bcc Na, bcc Ba, antiferromagnetic bcc Cr, hcp Ru and O₂ molecules.", "The relaxed crystal is itself among the listed phases, one from the Materials Project, and the Materials Project or the COD lists a sample in its space group.", "In its magnetic order, a distortion shifts atoms by up to 0.05 Å, which is averaged out in the structure that is given.", "Without a U, the gap in r²SCAN of a compound with moments on an open d shell can be several times too narrow."]}, "run_times": {"relaxation_and_ground_state": ["The learned potential PET-OMat, first guess at the structure, which DFT may not use (58 atoms): 9 s on 4 vCPUs (AMD EPYC).", "r²SCAN single point, 59 runs (58 atoms, spin-polarised): from 43 s (25 k-points, light settings) to 8.0 min (72 k-points, light settings) on 16 vCPUs (AMD EPYC), summing to 3.1 h.", "r²SCAN relaxation, 11 runs: from 70 s (58 atoms, 48 k-points, spin-polarised, 2 steps) to 4.9 min (116 atoms, 24 k-points, spin-polarised, 8 steps) on 16 vCPUs (AMD EPYC), summing to 28 min.", "r²SCAN relaxation, 4 runs (58 atoms, spin-polarised): from 5.2 min (25 k-points, 8 steps) to 39 min (98 k-points, 8 steps) on 16 vCPUs (AMD EPYC), summing to 78 min.", "r²SCAN single point, 44 runs: from 17 s (58 atoms, 25 k-points, spin-polarised, light settings) to 4.6 min (116 atoms, 48 k-points, spin-polarised) on 16 vCPUs (AMD EPYC), summing to 79 min.", "r²SCAN single point with band energies, 3 runs (116 atoms, 48 k-points, spin-polarised): from 3.4 min (bands at 6 k-points) to 7.7 min (bands at 57 k-points) on 16 vCPUs (AMD EPYC), summing to 16 min.", "Together these used 104 vCPU-hours."]}}